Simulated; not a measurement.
{"formula": "Cu3Au2Ga2", "space_group": "C2/m", "property": "Bader charges", "method": {"name": "r²SCAN, with Bader's analysis of the density", "program": "our DFT code", "known_error": "In our tests on over 100 crystals, our DFT code's and VASP's mean charges of an element differed by 0.01 e in the median, and by about 0.3 e at most, in perchlorates, where our DFT code's match a calculation with all the electrons."}, "notes": ["A Bader charge is not an oxidation state: in a salt it's usually smaller, and in an alloy it also counts how the atoms share the space.", "Our own script averages the atoms' charges, and gives any maximum of the density on a bond between two like atoms of a non-metal or metalloid to those atoms.", "Electrons between the atoms, as in an electride, count as an atom's unless the density has a maximum there.", "The values leave out spin–orbit coupling."], "caution": "The crystal's structure or ground state is in some doubt; see the notes after the results.", "values": {"mean_charges_e": {"Cu": 0.05, "Au": -0.58, "Ga": 0.51}, "mean_basin_volumes_Å3": {"Cu": 11.9, "Au": 19.3, "Ga": 12.8}}, "structure": {"cell": {"a": 8.821, "b": 3.528, "c": 6.459, "beta": 95.79}, "sites": [["Cu", "2a", 0, 0, 0], ["Cu", "4i", 0.2907, 0, 0.8854], ["Au", "4i", 0.1359, 0, 0.3976], ["Ga", "4i", 0.4152, 0, 0.2618]], "relaxed_in": "r²SCAN", "starting_structure": "a calculated one from the Alexandria database"}, "ground_state": {"method": "r²SCAN", "program": "our DFT code", "energy_above_hull_meV_per_atom": 49, "magnetic_order": "none"}, "notes_on_the_results": {"notes": ["The remaining notes are on the crystal's structure and ground state.", "The crystal's relaxation moved far from the starting structure."]}, "run_times": {"this_property": ["Our DFT code, r²SCAN single point with Bader charges (7 atoms, 960 k-points): 11 s on 16 vCPUs (AMD EPYC)."]}}